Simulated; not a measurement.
{"material": "amorphous SiO₂/largely crystalline HfO₂ with an oxide layer of 75% Al and 25% Ba", "family": "dipole layers between amorphous silica and largely crystalline hafnia", "design": {"dopant": "Ba", "codopant": "Al", "share": 75}, "added_cations_1e14_per_cm2": {"Al": 5.44, "Ba": 1.81}, "method": "Learned potentials made this structure. NEP89 quenched the two films, and PET-MAD relaxed them, and then, with every mass set to 25 u, melted the middle of the stack at 5000 K, held it at 3200 K for 4.5 ps, cooled it to 1400 K in 9 ps and then to 100 K, and relaxed it. r²SCAN at 500 eV (PAW, Γ point, dipole correction) then relaxed it for up to 12 steps, towards 0.12 eV/Å. Atoms tagged 0 stayed where the potentials put them, and those tagged 2 moved as one body. The undoped stacks' and crystalline oxides' values were calculated beforehand in the DFT code, with the same PAW files. A threshold shift is the vacuum step of a blank, which is the same stack with a layer of HfO₂, less this stack's.", "check_against_measurements": "This method missed its check: for six elements, differences between mean shifts were 0.32 V off, where 0.25 was allowed and predicting no change gives 0.44. That supports a large change's direction, and not its size. The other quantities are unchecked. Measured with Al alone, in other stacks: +40 mV for each 10¹⁴/cm² (Suarez-Segovia et al., IEEE Electron Device Letters), and +0.12 V for 0.56 nm of its oxide (Zheng et al., IEEE Transactions on Electron Devices, 2022). No measured shift was compared for Ba.", "limits": "There is no silicon channel, gate metal or fixed charge, and the layer was put at the interface by hand. The potentials have no explicit long-range electrostatics. PET-MAD's energies favour large dipoles more than r²SCAN's do, so it probably exaggerates differences between layers. The slab's free faces can set its gap. The melt's height is fixed by an assumed volume for each oxide, which the added thickness mostly repeats.", "note": "This is one small glass. Its step scatters from glass to glass by 0.6 to 1.2 V, depending on the layer, so only the mean of many is a prediction. A state's shares are as the DFT code divides it among the atoms, and another division would give other shares.", "zero_of_the_shifts": "The blank only adds HfO₂ to HfO₂, which should shift nothing, yet its vacuum step lies 0.26 ± 0.05 V from that of the stack with no layer, for an unknown cause. So the zero of these shifts is unsure by about that much, and those from the blank were mostly more negative than the measured ones.", "threshold_shift_of_all_cells_V": {"mean": -0.43, "standard_error": 0.08, "cells": 127, "mean_from_the_stack_with_no_layer": -0.165}, "r2SCAN": {"vacuum_step_hafnia_less_silica_eV": -0.598, "slab_gap_eV": 4.381, "highest_filled_state_shares": {"O": 0.95, "Si": 0.0, "Hf": 0.02, "Al": 0.01, "Ba": 0.01}, "lowest_empty_state_shares": {"O": 0.4, "Si": 0.0, "Hf": 0.6, "Al": 0.0, "Ba": 0.0}, "threshold_shift_V": -1.179, "largest_force_left_eV_per_angstrom": 0.076, "dopants": {"Al": {"effective_coordination_number": 4.3, "oxygen_bond_angstrom": 1.799, "share_of_its_oxygens_on_Si": 0.38, "share_of_its_oxygens_on_Hf": 0.67}, "Ba": {"effective_coordination_number": 7.5, "oxygen_bond_angstrom": 2.879, "share_of_its_oxygens_on_Si": 0.56, "share_of_its_oxygens_on_Hf": 0.67}}, "Si_O_Si_bridges": 40, "oxygens_on_one_Si": 16, "O_O_bonds": 0}, "structure_from_the_learned_potentials": {"cell_angstrom": [10.5, 10.5, 29.0], "elements": "O O Si O Si Si Si O O O O Si O O O O O O O Si O Si O Si O Si Si O O Si O Si O O O O O Si O O Si O Si Si O O Si O O O O Si Si O O O Si O Si O O O O O O O O Si O Si Si O O O O O Hf O O Hf Hf Hf O O Hf O O O O O Hf O O Hf Hf Hf Hf O O O O O Hf O Hf O O O Hf O O O O O O O Hf Hf Hf Hf Hf O Hf Hf O O O O O O Hf O O Hf O O O Hf O O Hf O O O O Al Al Al O O Ba O Al O O Al Ba O O O Al O O", "tags": "1010111001001001011010101001001001000011101110100000010011100111011000101121211111112112222112121211112112212112222211111121211111112111122111111111111111111111111", "positions_angstrom": [[3.511, 1.573, 10.052], [4.858, 1.587, 7.564], [4.95, 6.844, 9.446], [4.294, 5.002, 6.643], [0.425, 3.942, 11.458], [3.256, 2.466, 11.445], [9.496, 4.541, 14.17], [9.667, 4.363, 6.047], [8.791, 8.791, 8.19], [4.144, 9.685, 11.65], [9.619, 6.216, 7.71], [8.195, 3.984, 6.668], [4.126, 6.006, 10.521], [8.882, 0.385, 5.096], [7.023, 5.058, 6.312], [9.792, 3.21, 10.541], [2.601, 3.229, 5.831], [4.366, 3.568, 11.884], [7.402, 2.235, 10.213], [2.325, 1.642, 5.932], [9.814, 5.913, 14.946], [7.65, 1.052, 5.941], [6.119, 8.613, 12.73], [9.894, 7.629, 8.447], [5.777, 8.038, 10.14], [5.708, 5.776, 6.899], [1.197, 8.036, 6.171], [9.655, 9.514, 13.48], [0.794, 8.129, 7.768], [0.125, 5.529, 6.616], [7.716, 4.792, 10.588], [8.999, 10.402, 8.196], [2.305, 1.253, 7.535], [6.63, 10.341, 10.756], [0.942, 1.291, 5.189], [7.701, 0.554, 7.493], [5.988, 5.991, 8.487], [3.509, 1.893, 8.442], [8.484, 0.995, 12.287], [8.89, 6.587, 12.056], [7.753, 5.449, 12.055], [0.524, 9.231, 5.318], [9.248, 0.548, 13.686], [5.649, 9.165, 11.291], [1.791, 3.14, 11.222], [8.339, 3.732, 8.264], [7.175, 7.742, 16.228], [3.242, 3.494, 8.451], [4.696, 9.592, 7.008], [5.389, 7.23, 6.238], [7.774, 2.646, 5.889], [4.857, 0.524, 6.306], [4.173, 8.086, 6.915], [8.09, 4.44, 13.288], [3.883, 7.493, 8.409], [3.593, 0.827, 5.323], [8.334, 3.499, 9.857], [4.266, 5.928, 13.638], [10.357, 6.821, 11.386], [1.544, 5.079, 7.276], [6.196, 0.616, 5.408], [0.123, 4.074, 13.057], [6.25, 5.952, 12.328], [10.143, 7.685, 10.03], [0.556, 6.672, 5.55], [9.111, 0.329, 9.773], [0.791, 7.637, 12.357], [10.387, 0.167, 5.676], [2.803, 8.039, 6.055], [2.924, 4.26, 7.046], [7.89, 0.815, 10.818], [10.269, 0.291, 7.286], [5.119, 2.757, 20.464], [8.625, 0.949, 21.067], [6.138, 4.392, 22.081], [10.31, 9.137, 19.121], [1.863, 6.138, 23.058], [5.091, 6.072, 20.642], [9.291, 3.542, 15.428], [9.682, 5.277, 17.076], [5.252, 6.093, 18.474], [1.854, 1.855, 14.558], [8.39, 1.038, 15.002], [8.555, 7.879, 21.107], [9.548, 0.89, 22.835], [6.122, 4.437, 17.773], [2.08, 10.023, 18.291], [6.136, 0.891, 22.088], [8.334, 2.639, 23.182], [3.193, 7.89, 23.019], [7.026, 6.144, 21.462], [1.862, 6.95, 15.156], [1.003, 4.657, 17.248], [1.863, 9.635, 23.061], [4.112, 7.784, 21.216], [7.027, 2.641, 21.463], [2.85, 4.363, 17.043], [8.332, 6.134, 23.178], [5.97, 7.711, 17.373], [7.158, 6.429, 19.461], [9.972, 6.176, 18.829], [4.154, 7.876, 19.123], [9.55, 4.39, 22.822], [9.143, 1.122, 17.69], [5.715, 2.646, 18.34], [3.189, 0.888, 23.008], [0.112, 2.632, 22.119], [0.005, 9.071, 16.083], [7.026, 9.642, 21.466], [8.66, 3.995, 20.958], [2.698, 6.17, 21.236], [8.332, 9.636, 23.188], [0.111, 6.137, 22.122], [0.11, 9.636, 22.131], [6.136, 7.892, 22.089], [0.823, 4.385, 23.895], [3.932, 4.4, 21.118], [4.155, 1.0, 21.181], [4.14, 9.972, 13.708], [9.359, 2.296, 19.484], [0.643, 8.261, 14.38], [7.304, 2.177, 19.46], [9.548, 7.89, 22.831], [5.404, 9.368, 18.62], [3.191, 4.392, 23.007], [7.431, 9.283, 15.951], [4.429, 0.77, 19.03], [2.472, 9.731, 21.075], [0.504, 1.162, 19.584], [3.441, 0.809, 15.177], [3.299, 0.712, 17.2], [5.018, 9.626, 20.793], [0.823, 0.89, 23.904], [0.185, 10.385, 17.431], [5.129, 10.311, 16.843], [4.46, 8.207, 14.648], [8.971, 3.566, 17.88], [1.862, 2.637, 23.055], [0.822, 7.884, 23.903], [7.224, 9.376, 19.415], [8.833, 7.683, 19.052], [3.678, 4.7, 18.974], [1.337, 1.323, 16.473], [2.75, 2.616, 21.212], [4.035, 5.898, 16.553], [5.734, 7.203, 13.693], [3.528, 6.756, 15.074], [1.152, 10.04, 19.913], [8.439, 7.108, 17.056], [6.745, 1.948, 16.626], [1.19, 10.101, 11.44], [6.809, 6.791, 14.986], [4.569, 5.304, 12.006], [5.755, 0.59, 14.177], [0.145, 1.398, 13.639], [6.658, 0.311, 15.664], [5.305, 3.163, 14.567], [2.056, 9.578, 13.824], [3.039, 1.48, 12.722], [0.537, 5.442, 10.884], [8.551, 2.288, 16.472], [2.657, 3.58, 15.098], [3.921, 2.618, 17.251]]}, "structure_after_r2SCAN": {"cell_angstrom": [10.5, 10.5, 29.0], "elements": "O O Si O Si Si Si O O O O Si O O O O O O O Si O Si O Si O Si Si O O Si O Si O O O O O Si O O Si O Si Si O O Si O O O O Si Si O O O Si O Si O O O O O O O O Si O Si Si O O O O O Hf O O Hf Hf Hf O O Hf O O O O O Hf O O Hf Hf Hf Hf O O O O O Hf O Hf O O O Hf O O O O O O O Hf Hf Hf Hf Hf O Hf Hf O O O O O O Hf O O Hf O O O Hf O O Hf O O O O Al Al Al O O Ba O Al O O Al Ba O O O Al O O", "tags": "1010111001001001011010101001001001000011101110100000010011100111011000101121211111112112222112121211112112212112222211111121211111112111122111111111111111111111111", "positions_angstrom": [[3.571, 1.492, 10.013], [4.858, 1.587, 7.564], [4.966, 6.843, 9.438], [4.294, 5.002, 6.643], [0.515, 3.825, 11.326], [3.365, 2.39, 11.405], [9.6, 4.318, 14.075], [9.667, 4.363, 6.047], [8.791, 8.791, 8.19], [4.268, 9.609, 11.589], [9.619, 6.216, 7.71], [8.195, 3.984, 6.668], [4.174, 6.017, 10.542], [8.882, 0.385, 5.096], [7.023, 5.058, 6.312], [9.936, 3.043, 10.382], [2.601, 3.229, 5.831], [4.526, 3.457, 11.771], [7.478, 2.206, 10.269], [2.325, 1.642, 5.932], [10.027, 5.64, 14.869], [7.65, 1.052, 5.941], [6.167, 8.458, 12.674], [9.894, 7.629, 8.447], [5.869, 8.025, 10.047], [5.708, 5.776, 6.899], [1.197, 8.036, 6.171], [9.906, 9.358, 13.263], [0.794, 8.129, 7.768], [0.125, 5.529, 6.616], [7.947, 4.76, 10.557], [8.999, 10.402, 8.196], [2.305, 1.253, 7.535], [6.762, 10.283, 10.794], [0.942, 1.291, 5.189], [7.701, 0.554, 7.493], [5.988, 5.991, 8.487], [3.509, 1.893, 8.442], [8.629, 0.945, 12.298], [9.028, 6.514, 12.108], [7.892, 5.377, 12.034], [0.524, 9.231, 5.318], [9.488, 0.369, 13.59], [5.769, 9.094, 11.242], [1.938, 3.118, 11.152], [8.339, 3.732, 8.264], [7.433, 7.434, 16.107], [3.242, 3.494, 8.451], [4.696, 9.592, 7.008], [5.389, 7.23, 6.238], [7.774, 2.646, 5.889], [4.857, 0.524, 6.306], [4.173, 8.086, 6.915], [8.167, 4.309, 13.229], [3.883, 7.493, 8.409], [3.593, 0.827, 5.323], [8.444, 3.423, 9.833], [4.429, 5.742, 13.589], [10.447, 6.712, 11.325], [1.544, 5.079, 7.276], [6.196, 0.616, 5.408], [0.175, 3.903, 12.908], [6.372, 5.858, 12.205], [10.147, 7.644, 10.028], [0.556, 6.672, 5.55], [9.175, 0.316, 9.756], [1.015, 7.425, 12.242], [10.387, 0.167, 5.676], [2.803, 8.039, 6.055], [2.924, 4.26, 7.046], [8.004, 0.78, 10.844], [10.269, 0.291, 7.286], [5.384, 2.366, 20.351], [8.888, 0.571, 20.928], [6.409, 4.001, 21.947], [10.575, 8.774, 18.976], [2.134, 5.748, 22.924], [5.364, 5.687, 20.518], [9.368, 3.285, 15.299], [9.943, 4.946, 16.959], [5.53, 5.745, 18.359], [2.096, 1.615, 14.498], [8.655, 0.741, 14.952], [8.825, 7.495, 20.971], [9.819, 0.499, 22.702], [6.371, 4.096, 17.596], [2.339, 9.655, 18.144], [6.407, 0.501, 21.954], [8.605, 2.249, 23.048], [3.464, 7.499, 22.885], [7.297, 5.754, 21.329], [2.055, 6.789, 15.098], [1.254, 4.292, 17.094], [2.134, 9.245, 22.927], [4.387, 7.398, 21.087], [7.298, 2.25, 21.329], [3.114, 4.036, 16.952], [8.603, 5.743, 23.044], [6.232, 7.374, 17.25], [7.432, 6.046, 19.329], [10.248, 5.834, 18.709], [4.423, 7.501, 19.002], [9.821, 4.0, 22.689], [9.384, 0.793, 17.6], [5.951, 2.328, 18.236], [3.46, 0.497, 22.875], [0.382, 2.241, 21.985], [0.16, 8.85, 15.916], [7.297, 9.251, 21.332], [8.949, 3.606, 20.828], [2.971, 5.776, 21.11], [8.603, 9.245, 23.054], [0.382, 5.747, 21.988], [0.381, 9.245, 21.997], [6.407, 7.501, 21.956], [1.094, 3.994, 23.761], [4.212, 4.013, 20.998], [4.427, 0.612, 21.058], [4.373, 9.714, 13.675], [9.631, 1.935, 19.371], [0.857, 8.057, 14.246], [7.567, 1.856, 19.329], [9.819, 7.499, 22.697], [5.655, 9.012, 18.493], [3.462, 4.001, 22.873], [7.672, 8.972, 15.814], [4.67, 0.405, 18.916], [2.741, 9.344, 20.938], [0.774, 0.781, 19.464], [3.681, 0.545, 15.079], [3.558, 0.379, 17.095], [5.291, 9.243, 20.661], [1.094, 0.499, 23.771], [0.43, 10.082, 17.314], [5.389, 9.987, 16.723], [4.66, 7.974, 14.658], [9.251, 3.229, 17.769], [2.133, 2.246, 22.922], [1.093, 7.494, 23.769], [7.482, 9.007, 19.281], [9.105, 7.336, 18.918], [3.984, 4.309, 18.864], [1.592, 1.028, 16.399], [3.012, 2.234, 21.086], [4.244, 5.61, 16.478], [5.884, 7.008, 13.639], [3.709, 6.518, 15.051], [1.437, 9.654, 19.759], [8.688, 6.787, 16.931], [6.984, 1.624, 16.543], [1.464, 9.91, 11.34], [7.039, 6.533, 14.834], [4.689, 5.187, 11.941], [5.997, 0.349, 14.1], [0.372, 1.235, 13.567], [6.911, 0.01, 15.57], [5.627, 2.913, 14.454], [2.274, 9.378, 13.726], [3.176, 1.382, 12.65], [0.527, 5.324, 10.733], [8.778, 1.987, 16.396], [2.937, 3.323, 14.995], [4.17, 2.282, 17.144]]}, "run_times": ["melt and quench of 2 cells with the learned potential PET-MAD, 64 runs (163 atoms): 2,420 to 5,878 s each on 4 vCPUs (AMD EPYC, Intel Xeon).", "r²SCAN relaxation, 127 runs (163 atoms): 106 to 1,000 s each on 16 vCPUs (AMD EPYC, Intel Xeon).", "HSE06 single point, 4 runs (163 atoms): 404 to 1,352 s each on 16 vCPUs (AMD EPYC, Intel Xeon)."]}